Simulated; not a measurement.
{"formula": "CoNi4Ir2", "space_group": "C2/m", "property": "magnetocrystalline anisotropy and orbital moments", "method": {"name": "r²SCAN with spin–orbit coupling, in the projected form, by second variation, summed by tetrahedra, without the spins' canting", "program": "dft", "known_error": "On 20 ferromagnetic metals in our tests, given their measured structures and orders, it had the measured easy direction for 16 and the anisotropy constant within a factor of two for 10, but another order can reverse its sign. r²SCAN has no unique form for spins that can tilt. On 60 random magnets with small cells, in the DFT code but with smearing, older PAW data and coarser k-meshes, the spin–orbit part in its multicollinear form, which we trust less, differed from the projected form's by a median of 21%, and had the other sign for 6."}, "notes": ["The anisotropy field is 2K/M, the magnetic hardness is √(K/μ₀M²), and the bound on the energy product is for a coercivity as large as that field.", "With so heavy an element, second variation can be a third off a self-consistent result.", "The anisotropy is for 0 K, and includes the dipolar energy. We haven't tested the orbital moments against measurements.", "An element's sites are numbered as they come in the structure.", "The remaining notes are on the crystal's structure and ground state.", "r²SCAN puts the magnetic metals Cr, Fe and Co too low in energy beside many of their compounds, so one that has been made can seem unstable, most of all where that element is among its competing phases.", "r²SCAN can give a metal moments that are too large, or that the real one lacks, and can choose the wrong order."], "structure": {"cell": {"a": 8.005, "b": 3.657, "c": 5.73, "beta": 98.87}, "sites": [["Co", "2a", 0, 0, 0], ["Ni", "4i", 0.141, 0, 0.43], ["Ni", "4i", 0.4306, 0, 0.2927], ["Ir", "4i", 0.2858, 0, 0.8476]], "relaxed_in": "r²SCAN", "starting_structure": "a calculated one from the Alexandria database"}, "values": {"anisotropy_constant_MJ_per_m3": 12.1, "anisotropy_energy_meV_per_magnetic_atom": 1.2, "easy_axis": "[302]", "direction_is_clear_of_the_k_point_error": true, "anisotropy_field_T": 34, "magnetic_hardness_parameter": 4.35, "bound_on_the_energy_product_kJ_per_m3": 160, "spin_magnetisation_T": 0.9, "orbital_moments_μB": {"spins along [302]": {"Co": 0.083, "Ni1": 0.041, "Ni2": 0.04, "Ir": 0.089}, "spins along [1 0 −4]": {"Co": 0.1, "Ni1": 0.052, "Ni2": 0.035, "Ir": 0.107}}}, "ground_state": {"method": "r²SCAN", "program": "dft", "energy_above_hull_meV_per_atom": 33, "magnetic_order": "ferromagnetic"}, "notes_on_the_results": {"notes": ["Spin–orbit coupling is added to the collinear state by second variation. In r²SCAN the spin moments within atomic spheres are Co 2.06, Ni1 0.81, Ni2 0.82, Ir 0.69 μB. The magnetic atoms are taken to be those of Co, Ni1 and Ni2.", "The easiest direction is [302]. Spins along [1 0 −4] cost 1.25 meV per magnetic atom more, and along b, the hardest, 1.28. The barrier between the first two is K = 12.08 MJ/m³, to within about 0.26 from the k-points and how they are summed.", "In meV per magnetic atom, the energy along [1 0 −4] less that along [302] is made of +1.23 from spin–orbit coupling in second variation with smearing, +0.02 from removing the smearing and +0.00 from the dipolar fields between the atoms (without a sample's shape). Half the change in each element's spin–orbit energy is Co −0.18, Ni +0.04, Ir +1.13. That splits what two elements cause together equally between them, and would add up to the first part if second order were exact.", "Orbital moments are means over a site's atoms, projected on orthogonalised (Löwdin) atomic orbitals, in second variation, and positive where parallel to the atom's spin.", "The dipolar part is summed over the spin density of the run without spin–orbit coupling. It leaves out each atom's field on itself, taking an atom to be all the points that lie nearest to it.", "In its projected form, r²SCAN sees the spin density only along the direction that is being tested, so a tilt of the spins away from that direction has no exchange field. Symmetry lets the spins cant when they lie along some of these directions. The projected form leaves out the energy of that canting, which can exceed the whole anisotropy, and reverse its sign.", "The finest k-mesh has 3,840 points. The directions' energies are summed on it by tetrahedra, which have no smearing but converge more slowly with the k-mesh. The density, the spin and orbital moments and the elements' shares have a Gaussian smearing of 0.1 eV. The PAW data and the cutoff, of 627 eV, are the defaults of the DFT code."]}, "run_times": {"this_property": ["r²SCAN single point (7 atoms, 480 k-points, spin-polarised): 43 s on 4 vCPUs (Intel Xeon).", "NumPy and SciPy, dipolar sum over the spin density: 4 s on 4 vCPUs (Intel Xeon).", "r²SCAN single point with force-theorem magnetic anisotropy, continued from the converged state (7 atoms, 480 k-points, 3,840-point k-mesh for the non-self-consistent bands, spin-polarised): 8.0 min on 4 vCPUs (Intel Xeon).", "Together these used 35 vCPU-minutes."]}}